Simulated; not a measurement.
{"formula": "Fe(SO4)F", "space_group": "C2/c", "property": "quasiparticle band gap", "method": {"name": "G₀W₀ from r²SCAN, without phonons or spin–orbit coupling, but for the values that name the coupling", "program": "VASP 6.6.1", "known_error": "In our tests on 16 magnetic insulators of 3d metals, G₀W₀ from r²SCAN missed the measured gap, mostly an optical one, by 0.35 eV on average and by 1.1 at worst, and was usually too narrow."}, "notes": ["The d orbitals of Fe are filled as in the ground state, but neither r²SCAN nor G₀W₀ has a U.", "Whether the gap is direct is judged in the zone of the magnetic cell, which is twice as large as the crystal's primitive cell and folds its bands.", "Excitations within a partly filled d shell can absorb light far below this gap.", "VASP gives the quasiparticle levels, in the ground state's magnetic order, and our own scripts extrapolate them in k-points and basis and interpolate them between k-points.", "The remaining notes are on the crystal's structure and ground state.", "r²SCAN+U can choose the wrong magnetic order, or give one to a crystal that really has none."], "caution": "Some of these results are doubtful; see the notes after them.", "values": {"band_gap_eV": 4.25, "gap_type": "direct, or nearly so", "least_direct_gap_eV": 4.25, "numerical_error_eV": 0.19, "band_gap_with_spin_orbit_eV": 4.24, "band_gap_in_r²SCAN_eV": 2.08, "quasiparticle_weight_at_valence_top": 0.7, "quasiparticle_weight_at_conduction_bottom": 0.62}, "structure": {"cell": {"a": 7.344, "b": 7.092, "c": 7.334, "beta": 119.64}, "sites": [["Fe", "4c", 0.25, 0.25, 0], ["S", "4e", 0, 0.1351, 0.25], ["O", "8f", 0.0975, 0.259, 0.1618], ["O", "8f", 0.1616, 0.0173, 0.4186], ["F", "4e", 0, 0.6665, 0.25]], "relaxed_in": "r²SCAN+U (U = 2.5 eV on Fe)", "starting_structure": "a calculated one from the Materials Project"}, "ground_state": {"method": "r²SCAN+U", "program": "our DFT code", "energy_above_hull_meV_per_atom": 0, "band_gap_eV": 2.73, "magnetic_order": "antiferromagnetic"}, "notes_on_the_results": {"notes": ["Other k-points, in another valley or along a flat band, lie so near an edge in energy that whether the gap is direct is too close to tell.", "By their charge within the atoms' spheres, the states at the top are 64% O p and 20% Fe d, and those at the bottom 84% Fe d. In these runs r²SCAN's own gap is 2.08 eV. The electrons' permittivity ε∞, in the RPA on r²SCAN's orbitals, is 3.6 on the finest mesh. The quasiparticles' weights Z are 0.70 at the top and 0.62 at the bottom.", "Convergence: meshes of 4 and 8 k-points, with the screening and the empty bands cut off at 100 eV, put the two edge states 4.47 eV apart. Extrapolating the mesh changes that by 0.00 eV, and extrapolating the basis by −0.22 eV. These steps are numerical, and only their sum is G₀W₀'s gap. The basis's effect was found on a coarse mesh, in the chemical cell with parallel spins, with cutoffs of up to 340 eV, and carried to these states by a fit on their orbitals. The gap's numerical error is about ±0.19 eV, mostly from the basis.", "With spin–orbit coupling and the spins along c, the gap is 4.24 eV. The shifts are those of like states in self-consistent r²SCAN+U, at the edges' k-points and others near them in energy. That run has a U of 4 eV, starts from the collinear filling of the d orbitals, and tries no other."]}, "run_times": {"this_property": ["VASP, G₀W₀@r²SCAN quasiparticle energies with ground states in r²SCAN+U and r²SCAN, 2 runs (100 eV screening cutoff, spin-polarised): 5.0 min (14 atoms, 2 k-points, 432 bands) and 41 min (28 atoms, 4 k-points, 864 bands) on 16 vCPUs (AMD EPYC).", "VASP, G₀W₀@r²SCAN quasiparticle energies with ground states in r²SCAN+U and r²SCAN, 3 runs (spin-polarised): from 11 min (14 atoms, 2 k-points, 1,632 bands, 260 eV screening cutoff) to 36 min (28 atoms, 2×2×2 k-mesh, 864 bands, 100 eV screening cutoff) on 32 vCPUs (Intel Xeon), summing to 73 min.", "VASP, r²SCAN+U band energies with and without spin–orbit coupling, including ground states in r²SCAN+U and r²SCAN (28 atoms, 1 k-point, spin-polarised): 53 min on 16 vCPUs (AMD EPYC).", "Together these used 65 vCPU-hours."]}}